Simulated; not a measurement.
{"formula": "Sr2CaWO6", "space_group": "P2_1/c", "property": "surface energy and band edges", "of": {"face": "(1 0 -1)", "termination": "O, with O at 0.28 Å and O at 0.86 Å beneath it as cut"}, "method": {"name": "r²SCAN on a slab, with HSE06 for the band edges that are marked so", "program": "dft", "known_error": "In our tests on ten faces, ionisation energies were on average 0.4 eV off in HSE06 and 0.8 in r²SCAN, and up to 1.1 and 1.7 too low (MgO), and seven faces' affinities 0.3 and 0.4 eV off on average, and up to 0.9 and 1.2; the surface energy is untested."}, "notes": ["The band edges are the crystal's own, and leave out the face's states in the gap.", "The cut breaks 12.5 Sr–O (2.50 to 2.79 Å), 4.2 Ca–O (2.31 Å) and 4.2 W–O (1.93 Å) bonds per nm², for the two new faces together.", "The slab is bare and stoichiometric. A learned potential (PET-OMat) chose its cut and starting positions, from which r²SCAN relaxed it, with its middle held. A reconstruction may have been missed.", "The values leave out spin–orbit coupling.", "The remaining notes are on the crystal's structure and ground state.", "In a wide-gap oxide of Ti, V, Nb, Ta, Mo or W, the gap in r²SCAN is typically 0 to 15% below the measured edge of absorption, by our tests."], "caution": "Some of these results are doubtful; see the notes after them.", "values": {"surface_energy_J_per_m2": 1.2, "ionisation_energy_eV": 6.38, "electron_affinity_eV": 2.78, "ionisation_energy_hse06_eV": 7.13, "electron_affinity_hse06_eV": 2.48, "gap_at_face_eV": 2.47, "filled_surface_states_above_valence_top_eV": 1.12, "tensile_surface_stress_averaged_over_directions_N_per_m": 1.3, "outer_atoms_move_out_from_slab_middle_A": {"O": -0.32}}, "structure": {"cell": {"a": 5.759, "b": 5.876, "c": 10.026, "beta": 125.22}, "sites": [["Sr", "4e", 0.2391, 0.0426, 0.7485], ["Ca", "2a", 0, 0, 0], ["W", "2d", 0.5, 0, 0.5], ["O", "4e", 0.1918, 0.1874, 0.4602], ["O", "4e", 0.2691, 0.7325, 0.4524], ["O", "4e", 0.3557, 0.0271, 0.2733]], "relaxed_in": "r²SCAN", "starting_structure": "a measured one from the Crystallography Open Database", "slab": {"atoms": 60, "thickness_A": 17.3, "surface_cell": {"a": 5.88, "b": 8.19, "gamma": 90.0}}}, "ground_state": {"method": "r²SCAN", "program": "dft", "energy_above_hull_meV_per_atom": 0, "magnetic_order": "none"}, "notes_on_the_results": {"notes": ["The surface stress isn't converged with thickness: a thinner slab gives 1.6 N/m.", "Another cut of this face gives 1.24 J/m²."]}, "run_times": {"this_property": ["The learned potential PET-OMat, first guess at the structure, which DFT may not use (20 atoms): 10 s on 4 vCPUs (Intel Xeon).", "The learned potential PET-OMat, screening and relaxations of candidate slabs, 3 runs (at most 128 atoms): from 3.6 min (1 face) to 17 min (14 faces) on 16 vCPUs (AMD EPYC), summing to 24 min.", "r²SCAN relaxation in a fixed cell, 7 runs (cell with vacuum): from 31 s (40 atoms, 6 k-points, 8 steps) to 51 s (60 atoms, 6 k-points, 8 steps) on 16 vCPUs (AMD EPYC), summing to 4.9 min.", "r²SCAN single point, 9 runs (cell with vacuum): from 23 s (40 atoms, 9 k-points) to 50 s (60 atoms, 16 k-points) on 16 vCPUs (AMD EPYC), summing to 4.8 min.", "r²SCAN single point, 5 runs: from 17 s (20 atoms, 60 k-points) to 57 s (40 atoms, 6 k-points, cell with vacuum) on 4 vCPUs (AMD EPYC), summing to 2.8 min.", "r²SCAN single point with band energies, 3 runs (60 atoms, cell with vacuum): from 83 s (12 k-points, bands at 22 k-points) to 2.0 min (16 k-points, bands at 38 k-points) on 16 vCPUs (AMD EPYC), summing to 4.8 min.", "r²SCAN single point with band energies, 2 runs (20 atoms, 24 k-points, bands at 1 k-point): 14 s each on 4 vCPUs (AMD EPYC).", "HSE06 single point with band energies (20 atoms, 24 k-points, bands at 5 k-points): 25 s on 16 vCPUs (AMD EPYC).", "HSE06 single point, 3 runs (40 atoms, cell with vacuum): from 10 min to 13 min (both of those: 6 k-points) on 16 vCPUs (AMD EPYC), summing to 34 min.", "Together these used 20 vCPU-hours.", "These runs were for 4 cuts of its faces together."]}}